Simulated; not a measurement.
{"formula": "Ge19P4Br4", "space_group": "P-43n", "property": "electric field gradients and quadrupole couplings", "method": {"name": "r²SCAN", "program": "dft", "known_error": "In our tests on 74 crystals, 83 quadrupole couplings of various elements lay typically 10% from the measured ones, and within 25% four times in five, though small ones can be far off."}, "notes": ["The gradients are for atoms at rest. Vzz is the tensor's principal value of largest size. A coupling is the size of eQVzz/h, for the isotope's tabulated quadrupole moment Q (Stone, IAEA, INDC(NDS)-0833, 2021). A site's number counts its element's sites in the structure's order.", "The remaining notes are on the crystal's structure and ground state.", "The gap in r²SCAN is typically 20 to 30% too narrow, by our tests."], "values": {"sites": {"Ge1": {"Vzz_1e21_V_per_m2": 0.44, "asymmetry": 0.0, "isotope": "73Ge", "quadrupole_coupling_size_MHz": 2.08, "highest_NQR_line_MHz": 0.346}, "Ge2": {"Vzz_1e21_V_per_m2": 8.75, "asymmetry": 0.0, "isotope": "73Ge", "quadrupole_coupling_size_MHz": 41.5, "highest_NQR_line_MHz": 6.91}, "Ge3": {"Vzz_1e21_V_per_m2": 8.86, "asymmetry": 0.28, "isotope": "73Ge", "quadrupole_coupling_size_MHz": 42.0, "highest_NQR_line_MHz": 6.95}, "P": {"Vzz_1e21_V_per_m2": -0.029, "asymmetry": 0.0}, "Br1": {"Vzz_1e21_V_per_m2": 0.0}, "Br2": {"Vzz_1e21_V_per_m2": -1.1, "asymmetry": 0.0, "Vzz_axis": "along ⟨100⟩", "isotope": "79Br", "quadrupole_coupling_size_MHz": 8.23, "highest_NQR_line_MHz": 4.12}}}, "structure": {"cell": {"a": 10.456}, "sites": [["Ge", "6c", 0.25, 0.5, 0], ["Ge", "8e", 0.1851, 0.1851, 0.1851], ["Ge", "24i", 0.0015, 0.1185, 0.6929], ["P", "8e", 0.3158, 0.3158, 0.3158], ["Br", "2a", 0, 0, 0], ["Br", "6d", 0.25, 0, 0.5]], "relaxed_in": "r²SCAN", "starting_structure": "a calculated one from the Materials Project"}, "ground_state": {"method": "r²SCAN", "program": "dft", "energy_above_hull_meV_per_atom": 0, "magnetic_order": "none"}, "notes_on_the_results": {"notes": ["By Löwdin's projections, Br2's p orbital along the axis of Vzz holds 1.83 electrons, and the two across it 1.86 each on average. These counts move charge from anions to cations, so they compare only between sites with like neighbours, and to about 0.03 electron. In our tests an imbalance of under 0.2 electron followed the gradient poorly."]}, "run_times": {"this_property": ["r²SCAN single point with electric field gradients (54 atoms, 32 k-points): 39 s on 16 vCPUs (Intel Xeon).", "r²SCAN single point (54 atoms, 32 k-points): 91 s on 16 vCPUs (Intel Xeon).", "Together these used 35 vCPU-minutes."]}}